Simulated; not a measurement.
{"formula": "B4C", "space_group": "Cm", "property": "formation and cohesive energy", "units": {"formation energy": "eV per atom", "cohesive energy": "eV per atom"}, "notes": ["These energies are for 0 K, without zero-point motion, and without spin–orbit coupling unless their method names it.", "The starting structure is a calculated one from the Materials Project, with 15 atoms in the primitive cell.", "Real boron carbide has mostly B₁₁C icosahedra and C–B–C chains, and is rhombohedral because the C takes different places in different icosahedra. In this ordered monoclinic model it always takes the same.", "A method without structure_from relaxed the crystal itself. Its time sums all of its runs on this crystal, with any search of magnetic orders. A method with structure_from starts from that ground state, whose runs its time leaves out, and so does one with relaxed_again_from, which then relaxes the crystal by its own method. Runs on elements and free atoms, which many crystals share, are mostly left out too. Machines differ, so like runs' times can differ severalfold. K-points are counted before symmetry."], "calculated": {"learned potentials": [{"method": "MACE-MPA-0 (a learned potential that was trained on PBE), at its own relaxed structure and not DFT's", "program": "UPET 0.3.1; MACE 0.3.16; ASE 3.30", "values": {"formation energy": -0.044}, "vCPU_hours": 0.29, "longest_run": "The learned potentials MACE-MPA-0, PET-MAD, PET-OMat and PET-OMATPES, relaxation in each (28 atoms): 69 s on 4 vCPUs (AMD EPYC)", "time_is_shared_with": ["PET-MAD", "PET-OMATPES", "PET-OMat"]}, {"method": "PET-MAD (a learned potential that was trained on r²SCAN), at its own relaxed structure and not DFT's", "program": "UPET 0.3.1; MACE 0.3.16; ASE 3.30", "values": {"formation energy": -0.12}, "vCPU_hours": 0.29, "longest_run": "The learned potentials MACE-MPA-0, PET-MAD, PET-OMat and PET-OMATPES, relaxation in each (28 atoms): 69 s on 4 vCPUs (AMD EPYC)", "time_is_shared_with": ["PET-OMATPES", "PET-OMat", "MACE-MPA-0"]}, {"method": "PET-OMat (a learned potential that was trained on PBE), at its own relaxed structure and not DFT's", "program": "UPET 0.3.1; MACE 0.3.16; ASE 3.30", "values": {"formation energy": -0.072}, "vCPU_hours": 0.29, "longest_run": "The learned potentials MACE-MPA-0, PET-MAD, PET-OMat and PET-OMATPES, relaxation in each (28 atoms): 69 s on 4 vCPUs (AMD EPYC)", "time_is_shared_with": ["PET-MAD", "PET-OMATPES", "MACE-MPA-0"]}, {"method": "PET-OMATPES (a learned potential that was trained on r²SCAN), at its own relaxed structure and not DFT's", "program": "UPET 0.3.1; MACE 0.3.16; ASE 3.30", "values": {"formation energy": -0.125}, "vCPU_hours": 0.29, "longest_run": "The learned potentials MACE-MPA-0, PET-MAD, PET-OMat and PET-OMATPES, relaxation in each (28 atoms): 69 s on 4 vCPUs (AMD EPYC)", "time_is_shared_with": ["PET-MAD", "PET-OMat", "MACE-MPA-0"]}], "the local density approximation": [{"method": "LDA", "program": "our DFT code", "notes": ["Its PAW files were made for PBE, and in tests two programs' LDA formation energies typically differed by 0.01 eV per atom, and by 0.02 in oxides."], "values": {"formation energy": -0.109}, "vCPU_hours": 0.068, "longest_run": "Our DFT code, LDA relaxation (15 atoms, 80 k-points, 6 steps): 12 s on 4 vCPUs (Intel Xeon)"}], "GGAs": [{"method": "BLYP", "program": "our DFT code", "values": {"formation energy": -0.12}, "vCPU_hours": 0.069, "longest_run": "Our DFT code, BLYP relaxation (15 atoms, 80 k-points, 7 steps): 17 s on 4 vCPUs (Intel Xeon)"}, {"method": "PBE", "program": "VASP 6.6.1", "values": {"formation energy": -0.1}}, {"method": "PBE", "program": "our DFT code", "values": {"formation energy": -0.1}, "vCPU_hours": 0.088, "longest_run": "Our DFT code, PBE single point with band energies (15 atoms, 80 k-points, bands at 151 k-points): 25 s on 4 vCPUs (Intel Xeon)"}, {"method": "PBEsol", "program": "our DFT code", "values": {"formation energy": -0.103}, "vCPU_hours": 0.06, "longest_run": "Our DFT code, PBEsol relaxation (15 atoms, 80 k-points, 7 steps): 15 s on 4 vCPUs (Intel Xeon)"}, {"method": "PBEsol", "program": "VASP 6.6.1", "values": {"formation energy": -0.103}}, {"method": "revPBE", "program": "our DFT code", "values": {"formation energy": -0.094}, "vCPU_hours": 0.088, "longest_run": "Our DFT code, revPBE single point with band energies (15 atoms, 80 k-points, bands at 140 k-points): 26 s on 4 vCPUs (Intel Xeon)"}, {"method": "RPBE", "program": "our DFT code", "values": {"formation energy": -0.092}, "vCPU_hours": 0.091, "longest_run": "Our DFT code, RPBE single point with band energies (15 atoms, 80 k-points, bands at 140 k-points): 26 s on 4 vCPUs (Intel Xeon)"}], "GGAs with dispersion forces": [{"method": "BEEF-vdW", "program": "VASP 6.6.1", "values": {"formation energy": -0.109}}, {"method": "optB86b-vdW", "program": "VASP 6.6.1", "values": {"formation energy": -0.119}}, {"method": "optB88-vdW", "program": "VASP 6.6.1", "values": {"formation energy": -0.13}}, {"method": "PBE+D3", "program": "our DFT code", "values": {"formation energy": -0.102}, "vCPU_hours": 0.064, "longest_run": "Our DFT code, PBE+D3 relaxation (15 atoms, 80 k-points, 7 steps): 15 s on 4 vCPUs (Intel Xeon)"}, {"method": "rev-vdW-DF2", "program": "VASP 6.6.1", "values": {"formation energy": -0.119}}, {"method": "revPBE+D3", "program": "our DFT code", "values": {"formation energy": -0.1}, "vCPU_hours": 0.08, "longest_run": "Our DFT code, revPBE+D3 single point with band energies (15 atoms, 80 k-points, bands at 151 k-points): 23 s on 4 vCPUs (Intel Xeon)"}, {"method": "rVV10", "program": "VASP 6.6.1", "values": {"formation energy": -0.113}}, {"method": "vdW-DF-cx", "program": "VASP 6.6.1", "values": {"formation energy": -0.117}}, {"method": "vdW-DF2", "program": "VASP 6.6.1", "values": {"formation energy": -0.131}}, {"method": "vdW-DF3-opt2", "program": "VASP 6.6.1", "values": {"formation energy": -0.119}}, {"method": "BEEF-vdW, with its ensemble's spread", "program": "VASP 6.6.1", "relaxed_again_from": "r²SCAN", "uncertainty_of_the_calculation": {"formation energy": 0.03}, "values": {"formation energy": -0.109}}], "meta-GGAs": [{"method": "LAK", "program": "VASP 6.6.1", "values": {"formation energy": -0.117}}, {"method": "MS2", "program": "VASP 6.6.1", "values": {"formation energy": -0.116}}, {"method": "revTPSS", "program": "VASP 6.6.1", "notes": ["In our tests this functional took one or more elements, which it isn't run on, to energies that seem too low by over 0.1 eV per atom. A compound could do the same."], "values": {"formation energy": -0.106}}, {"method": "r²SCAN", "program": "our DFT code", "values": {"formation energy": -0.127, "cohesive energy": 6.6}, "vCPU_hours": 0.22, "longest_run": "Our DFT code, r²SCAN relaxation (15 atoms, 80 k-points, 6 steps): 49 s on 4 vCPUs (Intel Xeon)"}, {"method": "r²SCAN", "program": "VASP 6.6.1", "values": {"formation energy": -0.126, "cohesive energy": 6.58}}, {"method": "r²SCAN", "program": "ABINIT 10.8.3", "values": {"formation energy": -0.123}}, {"method": "r²SCAN+D3", "program": "our DFT code", "values": {"formation energy": -0.127}, "vCPU_hours": 0.099, "longest_run": "Our DFT code, r²SCAN+D3 relaxation (15 atoms, 80 k-points, 7 steps): 22 s on 4 vCPUs (Intel Xeon)"}, {"method": "r²SCAN+D4", "program": "our DFT code", "values": {"formation energy": -0.128}, "vCPU_hours": 0.14, "longest_run": "Our DFT code, r²SCAN+D4 relaxation (15 atoms, 80 k-points, 7 steps): 29 s on 4 vCPUs (Intel Xeon)"}, {"method": "r²SCAN+rVV10", "program": "our DFT code", "values": {"formation energy": -0.13, "cohesive energy": 6.71}, "vCPU_hours": 0.21, "longest_run": "Our DFT code, r²SCAN+rVV10 single point (15 atoms, 80 k-points, spin-polarised): 68 s on 4 vCPUs (Intel Xeon)"}, {"method": "r²SCAN-L", "program": "VASP 6.6.1", "notes": ["In our tests this functional took one or more elements, which it isn't run on, to energies that seem too low by over 0.1 eV per atom. A compound could do the same."], "values": {"formation energy": -0.118}}, {"method": "SCAN", "program": "VASP 6.6.1", "values": {"formation energy": -0.129}}], "hybrid functionals": [{"method": "B3LYP", "program": "our DFT code", "values": {"formation energy": -0.135}, "vCPU_hours": 0.54, "longest_run": "Our DFT code, r²SCAN relaxation (15 atoms, 80 k-points, 6 steps): 49 s on 4 vCPUs (Intel Xeon)"}, {"method": "HSE06", "program": "our DFT code", "values": {"formation energy": -0.12}, "vCPU_hours": 0.48, "longest_run": "Our DFT code, r²SCAN relaxation (15 atoms, 80 k-points, 6 steps): 49 s on 4 vCPUs (Intel Xeon)"}, {"method": "HSE06", "program": "VASP 6.6.1", "values": {"formation energy": -0.121}}, {"method": "HSE06+D3", "program": "our DFT code", "values": {"formation energy": -0.121}, "vCPU_hours": 0.47, "longest_run": "Our DFT code, r²SCAN+rVV10 single point (15 atoms, 80 k-points, spin-polarised): 68 s on 4 vCPUs (Intel Xeon)"}, {"method": "HSEsol", "program": "our DFT code", "values": {"formation energy": -0.123}, "vCPU_hours": 0.56, "longest_run": "Our DFT code, r²SCAN relaxation (15 atoms, 80 k-points, 6 steps): 49 s on 4 vCPUs (Intel Xeon)"}, {"method": "PBE0", "program": "our DFT code", "values": {"formation energy": -0.121}, "vCPU_hours": 0.75, "longest_run": "Our DFT code, PBE0 single point with band energies (15 atoms, 60 k-points, bands at 4 k-points): 79 s on 16 vCPUs (Intel Xeon)"}, {"method": "r²SCAN0", "program": "our DFT code", "values": {"formation energy": -0.138}, "vCPU_hours": 0.69, "longest_run": "Our DFT code, r²SCAN0 relaxation (15 atoms, 3×3×3 k-mesh, 5 steps): 79 s on 16 vCPUs (AMD EPYC)"}, {"method": "r²SCANh", "program": "our DFT code", "values": {"formation energy": -0.132}, "vCPU_hours": 0.73, "longest_run": "Our DFT code, r²SCANh relaxation (15 atoms, 3×3×3 k-mesh, 4 steps): 69 s on 16 vCPUs (AMD EPYC)"}], "the RPA": [{"method": "RPA", "program": "VASP 6.6.1", "structure_from": "r²SCAN", "uncertainty_of_the_calculation": {"formation energy": 0.03, "cohesive energy": 0.05}, "notes": ["The RPA's orbitals, r²SCAN's and not PBEsol's, were chosen here partly because they matched measured energies and volumes slightly better, in tests that may have included this crystal."], "values": {"formation energy": -0.14, "cohesive energy": 6.04}}], "quantum Monte Carlo and coupled clusters": [{"method": "AFQMC", "program": "Our DFT code; VASP 6.6.1", "structure_from": "r²SCAN", "uncertainty_of_the_calculation": {"cohesive energy": 0.07}, "notes": ["Our DFT code calculated the energy by auxiliary-field quantum Monte Carlo (AFQMC) for the structure that r²SCAN relaxed, in a supercell of 15 atoms at one k-point, with a basis made from PBEsol's orbitals. VASP carried it to the infinite crystal by the random-phase approximation (RPA) on Hartree–Fock orbitals."], "values": {"cohesive energy": 6.43}}, {"method": "diffusion Monte Carlo", "program": "QMCPACK 4.4.0; Quantum ESPRESSO 7.5", "structure_from": "r²SCAN", "uncertainty_of_the_calculation": {"cohesive energy": 0.07}, "values": {"cohesive energy": 6.48}}]}, "without_a_value": [{"methods": ["AM05 in VASP"], "why": "It ran, and gave no value of this that we count. Its report says: Elemental C couldn't be calculated in AM05, so there is no formation energy."}, {"methods": ["OFR2 in VASP"], "why": "Our set-up doesn't run it."}]}